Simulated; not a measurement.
{"formula": "Ni", "space_group": "P6_3/mmc", "property": "phonon spectrum", "method": {"name": "harmonic phonons by finite displacements in r²SCAN", "program": "The DFT code for the forces and phonopy 4.13 for the interpolation, with our own scripts for the force constants and sums", "known_error": "In our tests on crystals that r²SCAN makes magnetic metals, the highest optical frequency at Γ, without any longitudinal shift, was typically 4% from the measured one and at worst 19% (12 crystals), but it gave a stable ferromagnet (hcp Co) a large imaginary mode in two programs."}, "notes": ["The force constants are from frozen waves at 28 distinct wavevectors, on a superlattice that is at least 14 Å across.", "The electrons are smeared by 0.15 eV, which weakens any anomaly that comes from the Fermi surface.", "The sums over the modes are given whether or not the crystal survives to each temperature, and leave out anharmonicity, thermal expansion, the electrons' part and the spins' part.", "The k-points can move a metal's low modes far: in our tests a denser mesh raised one by half in one metal, and made a large imaginary one real in another.", "The spectrum is that of this magnetic state, and weak moments that the real metal lacks could hide an instability.", "An instability that the Fermi surface causes between the calculated wavevectors could be missed, as could a weak one to a uniform strain.", "The Debye temperature is that of a Debye spectrum with the same mean frequency, and can lie far from the usual one, which rests on the sound waves.", "The dispersion's lines are in the reciprocal axes of the conventional cell, and run from Γ up to the wave that doubles the primitive cell. A point with * is interpolated, which is least sure for the lowest branches, and can make a real mode imaginary.", "The remaining notes are on the crystal's structure and ground state.", "A real form can lie above another if it is made at high pressure or temperature. DFT can also misrank two forms, as r²SCAN puts rutile above anatase, and hcp Co above bcc.", "r²SCAN can give a metal moments that are too large, or that the real one lacks, and can choose the wrong order."], "structure": {"cell": {"a": 2.446, "c": 4.071}, "sites": [["Ni", "2c", "1/3", "2/3", 0.25]], "relaxed_in": "r²SCAN", "starting_structure": "a calculated one from the Materials Project"}, "values": {"has_imaginary_modes": false, "highest_frequency_cm-1": 287, "optical_frequencies_at_gamma_cm-1": [112, 112, 287], "frequencies_at_zone_boundary_cm-1": {"A": [86, 86, 86, 86, 226, 226], "M": [144, 148, 197, 214, 258, 277], "L": [183, 183, 186, 186, 276, 276]}, "dispersion_cm-1": {"(ζ, 0, 0)": {"ζ = 0": [0, 0, 0, 112, 112, 287], "ζ = 1/8*": [50, 68, 124, 135, 158, 280], "ζ = 1/4*": [96, 103, 162, 198, 213, 259], "ζ = 3/8*": [131, 133, 185, 225, 230, 266], "ζ = 1/2": [144, 148, 197, 214, 258, 277]}, "(ζ, ζ, 0)": {"ζ = 0": [0, 0, 0, 112, 112, 287], "ζ = 1/6": [111, 151, 178, 210, 232, 246], "ζ = 1/4*": [154, 188, 194, 195, 244, 256], "ζ = 1/3": [174, 174, 207, 207, 211, 216], "ζ = 1/2": [144, 148, 197, 214, 258, 277]}, "(0, 0, ζ)": {"ζ = 0": [0, 0, 0, 112, 112, 287], "ζ = 1/8*": [26, 26, 64, 109, 109, 284], "ζ = 1/4*": [49, 49, 103, 103, 126, 275], "ζ = 3/8*": [69, 69, 96, 96, 181, 257], "ζ = 1/2": [86, 86, 86, 86, 226, 226]}}, "density_of_states": {"bin_width_cm-1": 20, "percent_of_modes": [0, 0, 0, 1, 2, 4, 8, 13, 14, 13, 13, 6, 14, 12, 0]}, "mean_frequency_cm-1": 193, "debye_temperature_of_the_mean_frequency_K": 371, "widest_gap_cm-1": 0, "zero_point_energy_meV_per_atom": 36.0, "vibrational_free_energy_meV_per_atom": {"50 K": 36, "100 K": 34, "200 K": 19, "298 K": -6, "600 K": -124, "1000 K": -340}, "vibrational_entropy_J_per_K_mol_atoms": {"50 K": 1.3, "100 K": 7.4, "200 K": 19.8, "298 K": 28.6, "600 K": 45.4, "1000 K": 58.0}, "isochoric_heat_capacity_J_per_K_mol_atoms": {"50 K": 4.1, "100 K": 13.7, "200 K": 21.1, "298 K": 23.1, "600 K": 24.5, "1000 K": 24.8}, "isochoric_specific_heat_at_298_K_J_per_g_K": 0.394, "mean_on_site_force_constant_N_per_m": {"Ni": 139}, "rms_displacement_along_one_axis_at_298_K_Å": {"Ni": 0.069}, "rms_displacement_along_one_axis_at_0_K_Å": {"Ni": 0.04}, "rms_displacement_by_axis_at_298_K_Å": {"Ni": {"c": 0.072, "perpendicular to c": 0.068}}}, "measured": ["Measured on Ni (Fm-3m): Debye temperature 390 K (bulk value).", "Measured on Ni (Fm-3m): Debye temperature 440 K (calorimetric, fit at T near theta/2).", "Measured on Ni (Fm-3m): heat capacity 26 J/(mol K).", "Measured on Ni (Fm-3m): heat capacity 26.07 J/(mol K) (298.15 K).", "Measured on Ni (fcc, Fm-3m): heat capacity 27 J/(mol K).", "Measured on Ni (fcc, Fm-3m): standard entropy 29.87 J/(mol K) (298 K).", "Measured on Ni (fcc, Fm-3m): standard entropy 29.9 J/(mol K) (298 K).", "Measured on Ni (Fm-3m): standard entropy 7.2 cal/(mol K) (298 K, heat capacity integration)."], "ground_state": {"method": "r²SCAN", "program": "dft", "energy_above_hull_meV_per_atom": 47, "magnetic_order": "ferromagnetic"}, "notes_on_the_results": {"notes": ["The zone's boundary is listed only where a wave doubles the cell. The softest mode there moves the atoms mostly perpendicular to c.", "The spectrum has no gap wider than 6 cm⁻¹.", "The forces are those of its calculated ferromagnetic order at 0 K.", "The remaining notes are on the crystal's structure and ground state.", "The crystal lies 47 meV per atom above another structure of this formula, a measured one (COD 9013024) in space group Fm-3m."]}, "run_times": {"this_property": ["r²SCAN single point (2 atoms, 16,200 k-points, spin-polarised): 40 s on 4 vCPUs (AMD EPYC).", "r²SCAN single point, 17 runs (spin-polarised): from 46 s (2 atoms, 16,200 k-points) to 4.5 min (6 atoms, 5,400 k-points) on 16 vCPUs (AMD EPYC), summing to 44 min.", "r²SCAN single point, 31 runs (12 atoms, 2,700 k-points, spin-polarised): 4.4 to 8.4 min each on 32 vCPUs (AMD EPYC), summing to 2.9 h.", "phonopy, phonon spectrum and thermal properties from given force constants (2 atoms): 4 s on 4 vCPUs (AMD EPYC).", "phonopy, phonon density of states from given force constants (2 atoms): 6 s on 4 vCPUs (AMD EPYC).", "phonopy, phonon dispersion from given force constants (2 atoms): 4 s on 4 vCPUs (AMD EPYC).", "Together these used 106 vCPU-hours."]}}